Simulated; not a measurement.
{"formula": "AlO(OH)", "space_group": "Pmn2_1", "property": "relaxed structure and ground state", "method": {"name": "BEEF-vdW", "program": "VASP 6.6.1", "in_general": "The crystal is relaxed with density functional theory in VASP, a plane-wave PAW code, using BEEF-vdW, a nonlocal van der Waals functional that was trained on molecules, solids and surfaces, with spin. DFT starts from a learned potential's guess (PET-MAD or PET-OMat) where that lies near the starting structure, and from the starting structure too where the guess goes far. A few collinear magnetic orders are tried wherever a moment survives, and the relaxation keeps the starting symmetry unless such an order lowers it. All this is at 0 K, for perfectly ordered crystals, without zero-point energy, spin–orbit coupling or a Hubbard U. VASP gives the energies, forces and stresses, and our own optimiser moves the atoms and the cell, with the stress corrected for the finite cutoff."}, "structure": {"cell": {"a": 2.861, "b": 4.313, "c": 4.803}, "sites": [["Al", "2a", 0, 0.2161, 0], ["O", "2a", 0, -0.0031, 0.3369], ["O", "2a", 0, 0.5079, 0.6413], ["H", "2a", 0, 0.3216, 0.5175]], "relaxed_in": "BEEF-vdW", "starting_structure": "a measured one from the Crystallography Open Database", "before_relaxation": {"space_group": "Pmn2_1", "cell": {"a": 2.832, "b": 4.224, "c": 4.712}, "sites": [["Al", "2a", 0, 0.2251, 0], ["O", "2a", 0, 0.0013, 0.344], ["O", "2a", 0, 0.5008, 0.647], ["H", "2a", 0, 0.3002, 0.5166]]}}, "values": {"volume_Å3_per_atom": 7.41, "density_g_per_cm3": 3.36, "formation_energy_eV_per_atom": -2.229, "band_gap_eV": 5.62, "least_direct_gap_eV": 5.71, "magnetic_order": "none"}, "measured": ["Measured at an unlisted temperature: a = 2.832 Å, b = 4.224 Å and c = 4.712 Å (Komatsu et al., Physics and Chemistry of Minerals 38, 727, 2011; COD 1544547). That crystal was made under high pressure. The relaxed volume is 5.1% larger. In the measured cell, the relaxed fractional coordinates put every atom within 0.10 Å of its measured place."], "notes_on_the_results": {"notes": ["Relaxed AlO(OH): space group Pmn2_1, 8 atoms in the primitive cell, 7.41 Å³ per atom, 3.36 g/cm³", "Neighbours: Al has 6 O (3 at 1.87, 2 at 1.98 and 1 at 2.13 Å) [AlO₆ octahedron, uneven bonds, angles 83 to 100°]. O1 has 1 H at 1.65 Å on another atom and 3 Al at 1.87 Å. O2 has 1 H at 1.00 Å and 3 Al (2 at 1.98 and 1 at 2.13 Å). H has 1 O at 1.00 Å, and faces 1 O at 1.65 Å (O–H···O 175°). The shortest Al–Al distance is 2.86 Å.", "Formation energy: −2.229 eV per atom, from fcc Al (space group Fm-3m), O₂ molecules and H₂ molecules.", "Magnetism: no moments survive from a start with parallel spins.", "Band gap (BEEF-vdW): 5.62 eV, indirect, from the zone-boundary point k = (0, 0.5, 0) to Γ. The least direct gap is 5.71 eV, at Γ. Here k is in the reciprocal axes of the conventional cell."]}, "run_times": {"this_calculation": ["VASP, BEEF-vdW single point, 2 runs (8 atoms): 17 s (90 k-points, spin-polarised, light settings) and 25 s (320 k-points) on 16 vCPUs (Intel Xeon).", "The learned potential PET-OMat, finite-difference Hessian to precondition DFT's relaxation (8 atoms): 12 s on 4 vCPUs (AMD EPYC).", "VASP, BEEF-vdW relaxation (8 atoms, 90 k-points, 5 steps): 48 s on 16 vCPUs (Intel Xeon).", "VASP, BEEF-vdW single point with band energies (8 atoms, 144 k-points, bands at 192 k-points): 37 s on 16 vCPUs (Intel Xeon).", "Together these used 35 vCPU-minutes."]}}